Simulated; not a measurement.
{"formula": "Ag5Al2", "space_group": "C2/m", "property": "Bader charges", "method": {"name": "r²SCAN, with Bader's analysis of the density", "program": "our DFT code", "known_error": "In our tests on over 100 crystals, our DFT code's and VASP's mean charges of an element differed by 0.01 e in the median, and by about 0.3 e at most, in perchlorates, where our DFT code's match a calculation with all the electrons."}, "notes": ["Sites are numbered by element in the order of the structure's list, and are given only where an element's atoms differ by 0.05 e or more.", "A Bader charge is not an oxidation state: in a salt it's usually smaller, and in an alloy it also counts how the atoms share the space.", "Our own script averages the atoms' charges, and gives any maximum of the density on a bond between two like atoms of a non-metal or metalloid to those atoms.", "Electrons between the atoms, as in an electride, count as an atom's unless the density has a maximum there."], "caution": "The crystal's structure or ground state is in some doubt; see the notes after the results.", "values": {"mean_charges_e": {"Ag": -0.4, "Al": 0.99}, "charges_of_unlike_sites_e": {"Ag1": -0.55, "Ag2": -0.25, "Ag3": -0.47}, "mean_basin_volumes_Å3": {"Ag": 18.5, "Al": 11.8}}, "structure": {"cell": {"a": 8.767, "b": 4.143, "c": 6.509, "beta": 100.75}, "sites": [["Ag", "2a", 0, 0, 0], ["Ag", "4i", 0.145, 0, 0.4315], ["Ag", "4i", 0.4274, 0, 0.2705], ["Al", "4i", 0.2816, 0, 0.8485]], "relaxed_in": "r²SCAN", "starting_structure": "a calculated one from the Alexandria database"}, "ground_state": {"method": "r²SCAN", "program": "our DFT code", "energy_above_hull_meV_per_atom": 29, "magnetic_order": "none"}, "notes_on_the_results": {"notes": ["The remaining notes are on the crystal's structure and ground state.", "Another structure of this formula, one from Alexandria in space group C2/c, lies 8 meV per atom below the crystal."]}, "run_times": {"this_property": ["Our DFT code, r²SCAN single point with Bader charges (7 atoms, 784 k-points): 10 s on 16 vCPUs (AMD EPYC)."]}}